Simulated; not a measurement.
{"formula": "Rb2NpBr4Cl2", "space_group": "C2/m", "property": "orbital make-up of the electronic states", "method": {"name": "r²SCAN+U (U = 1 eV on Np), with Löwdin's projections of the states", "program": "dft", "known_error": "We haven't tested it with a U on an f shell, and without a U another choice of orbitals often changes a share by 10 to 60% of itself, and typically moves a centre by 0.1 eV, or by 0.3 for an early metal's d and 0.7 for a metal's p."}, "notes": ["The DFT code projects the states on free atoms' orbitals, made orthogonal by Löwdin's method, and our own script averages over energy, so counts and shares are approximate.", "A shell's centre is the mean energy of the middle 80% of its filled states, over all its element's atoms, and its marks are the means around their 10% and 90% points. Its count includes its share of the bonds, so a formally empty shell has one too.", "Energies are from the valence-band top, and states are counted down to −12 eV, or −17 for Rb 4p, Np 6d, Br 4p and Cl 3p. A shell may have gaps between its marks, so its centre is a mean and needn't be a level. Weight in a distant band can pull a mark far out, and the centre too.", "The U lowers the filled states of the shell that it acts on and raises the empty ones, so these figures depend on its size.", "In reality the 5f states of Np are much changed by spin–orbit coupling and by correlation, which are left out, so their figures are only a rough guide.", "The shares of the highest filled and the lowest empty state are means over any states that are degenerate with them. Those within 0.3 eV can differ, since a flatter band nearby can outweigh that state.", "The rest of the states lies in shells that aren't named, such as most elements' outer s, or in no orbital, as between the atoms. Most metals' empty p shells aren't projected on, so their neighbours' counts and shares take in part of that weight.", "The d shell of Np is wide enough to take in part of the neighbours' states, so its weight in the filled states can be too high.", "These states are calculated without spin–orbit coupling, which would split Br 4p and Rb 4p.", "The remaining notes are on the crystal's structure and ground state.", "The ground state's moments on neptunium are the spins alone, without the orbital moments that spin–orbit coupling brings. The real moments on neptunium, and their order, may be quite different, or they may vanish.", "With spin–orbit coupling a gap in r²SCAN+U is usually too narrow, so it needn't be nearer the real one than the gap without.", "r²SCAN+U can choose the wrong magnetic order, or give one to a crystal that really has none."], "caution": "The crystal's structure or ground state is in some doubt; see the notes after the results.", "values": {"filled_shells": {"Rb 4p": {"electrons_per_atom": 6.0, "centre_eV": -9.32, "lower_mark_eV": -9.4, "upper_mark_eV": -9.3}, "Np 6d": {"electrons_per_atom": 2.2, "centre_eV": null, "lower_mark_eV": null, "upper_mark_eV": -1.3}, "Np 5f": {"electrons_per_atom": 3.8, "centre_eV": -0.82, "lower_mark_eV": -1.7, "upper_mark_eV": -0.1}, "Br 4p": {"electrons_per_atom": 5.4, "centre_eV": -1.14, "lower_mark_eV": -2.2, "upper_mark_eV": -0.3}, "Cl 3p": {"electrons_per_atom": 5.4, "centre_eV": -1.71, "lower_mark_eV": -2.8, "upper_mark_eV": -0.5}}, "shares_within_0.3_eV_of_the_valence_band_top_percent": {"Br 4p": 56, "Np 5f": 32, "Cl 3p": 11, "the rest": 1}, "shares_within_0.3_eV_of_the_conduction_band_bottom_percent": {"Np 5f": 84, "Br 4p": 9, "Cl 3p": 5, "the rest": 2}, "shares_of_the_highest_filled_state_percent": {"Br 4p": 42, "Np 5f": 36, "Cl 3p": 21, "the rest": 1}, "shares_of_the_lowest_empty_state_percent": {"Np 5f": 86, "Br 4p": 10, "Cl 3p": 2, "the rest": 2}}, "structure": {"cell": {"a": 12.852, "b": 7.76, "c": 6.337, "beta": 96.49}, "sites": [["Rb", "4i", 0.3383, 0, 0.7216], ["Np", "2a", 0, 0, 0], ["Br", "8j", 0.0983, 0.2569, 0.7899], ["Cl", "4i", 0.1572, 0, 0.2938]], "relaxed_in": "r²SCAN+U (U = 1 eV on Np)", "starting_structure": "a calculated one from the Alexandria database"}, "ground_state": {"method": "r²SCAN+U", "program": "dft", "energy_above_hull_meV_per_atom": 6, "magnetic_order": "antiferromagnetic", "kind_of_order_is_decided_in_this_method": false}, "notes_on_the_results": {"notes": ["Part of Np 6d lies far down, among the s bands, which pull its lower mark down to −13.6 eV, and can pull its centre too, which comes out at −3.86 eV, so neither is given as a value.", "The highest energy at which Rb 4p holds most of the states is −9.26 eV, and the next band begins 6.20 eV above that.", "The remaining notes are on the crystal's structure and ground state.", "The magnetic order is undecided, since the lowest states are too close to rank with confidence.", "The gap depends on the order: in r²SCAN+U and on the same k-points, another state, with a net moment of 3.0 μB per formula unit, has a gap that is 0.19 eV narrower.", "The electrons with a U may settle in several states, and this is the lowest that a search found in this cell."]}, "run_times": {"this_property": ["r²SCAN+U single point with density of states (18 atoms, 36 k-points, 378-point k-mesh for the density of states, spin-polarised): 6.5 min on 16 vCPUs (Intel Xeon)."]}}